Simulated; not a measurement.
{"material": "amorphous Hf₀.₈Ge₀.₂O₂ on Si", "family": "amorphous insulators on silicon, germanium and other cubic channels", "design": {"channel": "Si", "host": "Hf", "guest": "Ge", "share": 0.2, "nitrogen": 0}, "what": "one periodic stack of amorphous Hf₀.₈Ge₀.₂O₂ and Si(001), with two interfaces", "formula": "Hf32Ge8O96Si88", "method": "A stack is periodic, with two abrupt interfaces on Si(001), and has no native oxide, interlayer, hydrogen or fixed charge. The insulator has just enough extra anions to take the electrons of the faces' cut bonds. The insulator was melted and quenched between the faces by the learned potential PET-MAD, with every mass set to 25 u, under restraints that keep the channel whole, its back bonds free of anions, the anions apart and the film unpolarised. Then r²SCAN relaxed it for up to about eight steps at one k-point, with the channel's inner planes held, and lined up the two sides by the potentials at their atoms. The insulator's edges are medians over 6 cells of the glass alone, which PET-MAD quenched and r²SCAN relaxed. They are from PBE0 with 1/ε∞ of exact exchange, in one snapshot of PET-MAD's zero-point and 300 K vibrations. The channel's edges are HSE06's at r²SCAN's lattice, with the valence edge raised as spin–orbit coupling raises r²SCAN's. The code is our DFT code, but for the channel's lattice and spin–orbit shift and the glass's ε∞, which are VASP's.", "check_against_measurements": {"summary": "This method failed its check, against internal photoemission from one group on 12 channels and photoemission from seven groups on silicon. Between channels, a change in the insulator's conduction edge over the channel's valence edge was 0.68 eV off (root mean square), where 0.5 was allowed and predicting no change gives 0.70. A change of insulator was 0.69 eV off for electrons, against 0.64, and 0.87 for holes, against 0.92. Without silica, both were about twice as far off as predicting no change. Against internal photoemission, the conduction edges of insulators other than silica lay 0.5 eV too low on silicon, on average, and 0.5 eV too high on germanium. Barriers for holes were 0.7 eV too high on average, and Al₂O₃'s and HfO₂'s on silicon 0.9 to 2.3 eV too high. Nine of the alloy channels weren't compared, SiGe among them. The channel's gap, which the barrier for electrons subtracts, is unchecked, as are the density, the permittivity and the bonds.", "properties": {}}, "caveats": ["The potential feels no long-range field, and it sets where the ions near the interface end up, and so the interface's dipole. Melting eight pairs again in r²SCAN moved their mean barriers by up to 0.7 eV, and the standard errors leave that out.", "A stack has a gap if r²SCAN gives it over 0.3 eV at its one k-point. The others are averaged in, and the mean is unsound if they are the majority.", "By our own rule, a cell is partly crystallised if its cations' strongest Bragg peak is over half a perfect crystal's. Glassy ones have 0.15 to 0.4 of it, and some lie between.", "The hybrid's gaps of these glasses can miss those of real films by about 2 eV either way. Silica's is 9.9 eV against a measured 8.9 (Afanas'ev and Stesmans, 2000)."], "against_photoemission": "This very pair wasn't compared. In the check's HfO₂ on Si, the insulator's conduction edge over the channel's valence edge is 0.65 eV below the median of 3 series of measurements (whose values span 0.1 eV), and the barrier for holes is 1.12 eV above the median of 6 series of measurements (whose values span 0.6 eV). In the check's Hf₀.₉Si₀.₁O₂ on Si, the insulator's conduction edge over the channel's valence edge is 0.25 eV below one group's measured value, and the barrier for holes is 0.63 eV above one group's measured value. This design may miss by another amount.", "this_stack": {"electron_barrier_ev": 1.06, "hole_barrier_ev": 3.892, "r2scan_gap_at_one_k_point_ev": 1.237}, "mean_of_all_stacks": {"electron_barrier_ev": 1.753, "hole_barrier_ev": 3.199, "percent_with_a_gap": 60.0}, "partly_crystallised": false, "strongest_bragg_peak_of_the_cations": 0.281, "mean_atom_of_the_channel_faces": {"bonds_to_insulator_anions": 2.0, "bonds_to_insulator_cations": 0.0, "bonds_along_the_face": 0.0, "share_with_under_four_bonds": 0.0}, "largest_force_left_ev_angstrom": 0.063, "quench_ps": 14.4, "structure_from_learned_potential": {"lattice_angstrom": [[10.88, 0.0, 0.0], [0.0, 10.88, 0.0], [0.0, 0.0, 31.715]], "sites_fractional": [["Si", 0.0115, 0.0178, 0.4283], ["Si", 0.2313, 0.2104, 0.4276], ["Si", 0.9749, 0.469, 0.431], ["Si", 0.2704, 0.7549, 0.427], ["Si", 0.4614, 0.9706, 0.4237], ["Si", 0.7694, 0.2584, 0.4276], ["Si", 0.5122, 0.5172, 0.4259], ["Si", 0.7198, 0.7223, 0.4422], ["Si", 0.1271, 0.3695, 0.3892], ["Si", 0.3648, 0.113, 0.3805], ["Si", 0.1183, 0.866, 0.3887], ["Si", 0.3781, 0.6245, 0.3818], ["Si", 0.6221, 0.3684, 0.3874], ["Si", 0.877, 0.1244, 0.3833], ["Si", 0.628, 0.8686, 0.3915], ["Si", 0.8676, 0.6233, 0.3929], ["Si", 0.0023, 0.2523, 0.3427], ["Si", 0.2377, 0.9889, 0.3413], ["Si", 0.9931, 0.7434, 0.3459], ["Si", 0.2469, 0.4967, 0.3438], ["Si", 0.4974, 0.2459, 0.3433], ["Si", 0.7461, 0.9959, 0.3447], ["Si", 0.5055, 0.753, 0.3428], ["Si", 0.7485, 0.4987, 0.3452], ["Si", 0.125, 0.125, 0.3002], ["Si", 0.375, 0.375, 0.3002], ["Si", 0.125, 0.625, 0.3002], ["Si", 0.375, 0.875, 0.3002], ["Si", 0.625, 0.125, 0.3002], ["Si", 0.875, 0.375, 0.3002], ["Si", 0.625, 0.625, 0.3002], ["Si", 0.875, 0.875, 0.3002], ["Si", 0.0, 0.0, 0.2573], ["Si", 0.25, 0.25, 0.2573], ["Si", 0.0, 0.5, 0.2573], ["Si", 0.25, 0.75, 0.2573], ["Si", 0.5, 0.0, 0.2573], ["Si", 0.75, 0.25, 0.2573], ["Si", 0.5, 0.5, 0.2573], ["Si", 0.75, 0.75, 0.2573], ["Si", 0.125, 0.375, 0.2144], ["Si", 0.375, 0.125, 0.2144], ["Si", 0.125, 0.875, 0.2144], ["Si", 0.375, 0.625, 0.2144], ["Si", 0.625, 0.375, 0.2144], ["Si", 0.875, 0.125, 0.2144], ["Si", 0.625, 0.875, 0.2144], ["Si", 0.875, 0.625, 0.2144], ["Si", 0.0, 0.25, 0.1715], ["Si", 0.25, 0.0, 0.1715], ["Si", 0.0, 0.75, 0.1715], ["Si", 0.25, 0.5, 0.1715], ["Si", 0.5, 0.25, 0.1715], ["Si", 0.75, 0.0, 0.1715], ["Si", 0.5, 0.75, 0.1715], ["Si", 0.75, 0.5, 0.1715], ["Si", 0.125, 0.125, 0.1286], ["Si", 0.375, 0.375, 0.1286], ["Si", 0.125, 0.625, 0.1286], ["Si", 0.375, 0.875, 0.1286], ["Si", 0.625, 0.125, 0.1286], ["Si", 0.875, 0.375, 0.1286], ["Si", 0.625, 0.625, 0.1286], ["Si", 0.875, 0.875, 0.1286], ["Si", 0.001, 0.002, 0.0834], ["Si", 0.2502, 0.2497, 0.0837], ["Si", 0.004, 0.4984, 0.0852], ["Si", 0.2473, 0.7548, 0.0852], ["Si", 0.5065, 0.9955, 0.0862], ["Si", 0.7511, 0.2497, 0.0861], ["Si", 0.4991, 0.5029, 0.0855], ["Si", 0.7493, 0.7533, 0.0839], ["Si", 0.1301, 0.3783, 0.0388], ["Si", 0.3864, 0.1225, 0.0446], ["Si", 0.1263, 0.8786, 0.0388], ["Si", 0.3777, 0.6338, 0.0432], ["Si", 0.6266, 0.378, 0.0445], ["Si", 0.8776, 0.1313, 0.041], ["Si", 0.6324, 0.8834, 0.0383], ["Si", 0.8809, 0.6289, 0.0436], ["Si", 0.9726, 0.2822, 0.9972], ["Si", 0.2823, 0.9849, 0.0006], ["Si", 0.021, 0.7281, 0.9971], ["Si", 0.2404, 0.53, 0.9988], ["Si", 0.5252, 0.2339, 0.0017], ["Si", 0.7392, 0.0333, 0.9942], ["Si", 0.4835, 0.7739, 0.9989], ["Si", 0.7669, 0.4898, 0.0032], ["O", 0.7752, 0.694, 0.5919], ["O", 0.1217, 0.1144, 0.4391], ["O", 0.3505, 0.463, 0.8556], ["O", 0.3749, 0.8754, 0.9791], ["O", 0.9418, 0.2276, 0.523], ["O", 0.2256, 0.432, 0.5279], ["Ge", 0.794, 0.8236, 0.7316], ["O", 0.954, 0.2661, 0.7145], ["O", 0.6636, 0.5902, 0.8269], ["O", 0.0332, 0.8335, 0.8539], ["O", 0.7994, 0.7506, 0.6836], ["Hf", 0.4586, 0.8526, 0.9071], ["O", 0.7352, 0.1611, 0.5656], ["O", 0.7669, 0.063, 0.6535], ["O", 0.6041, 0.4726, 0.6209], ["O", 0.0096, 0.5058, 0.4803], ["O", 0.9883, 0.2284, 0.6285], ["O", 0.6377, 0.1476, 0.8604], ["O", 0.7416, 0.7567, 0.4912], ["Hf", 0.1518, 0.596, 0.5165], ["O", 0.6582, 0.4942, 0.701], ["Hf", 0.8912, 0.4001, 0.5225], ["O", 0.7018, 0.5567, 0.9642], ["O", 0.6746, 0.7711, 0.7612], ["O", 0.8228, 0.3841, 0.584], ["O", 0.8689, 0.4882, 0.6624], ["O", 0.1803, 0.353, 0.8989], ["O", 0.3782, 0.1838, 0.8859], ["O", 0.1107, 0.6033, 0.8955], ["O", 0.4538, 0.2849, 0.9612], ["Ge", 0.8708, 0.0154, 0.7894], ["O", 0.0591, 0.0209, 0.6983], ["Hf", 0.6428, 0.345, 0.5685], ["O", 0.707, 0.2584, 0.7014], ["Hf", 0.9815, 0.41, 0.6191], ["Ge", 0.771, 0.223, 0.8415], ["O", 0.3127, 0.6335, 0.6409], ["Hf", 0.9531, 0.7442, 0.575], ["O", 0.3519, 0.6817, 0.7199], ["O", 0.9256, 0.8196, 0.7633], ["Hf", 0.3772, 0.3584, 0.5097], ["Hf", 0.6193, 0.0835, 0.7179], ["O", 0.0828, 0.34, 0.8259], ["O", 0.0006, 0.5295, 0.5652], ["Hf", 0.0654, 0.31, 0.7649], ["O", 0.5813, 0.2225, 0.6238], ["Hf", 0.1932, 0.0103, 0.7411], ["O", 0.0471, 0.7451, 0.5253], ["Hf", 0.5268, 0.4444, 0.829], ["O", 0.3898, 0.4221, 0.6912], ["Hf", 0.1558, 0.9534, 0.835], ["O", 0.8008, 0.9957, 0.9499], ["Hf", 0.459, 0.5994, 0.5928], ["O", 0.562, 0.9386, 0.6883], ["O", 0.638, 0.1437, 0.9877], ["O", 0.7275, 0.1787, 0.4704], ["Hf", 0.1699, 0.495, 0.8513], ["O", 0.7307, 0.7936, 0.886], ["O", 0.8279, 0.5766, 0.8876], ["O", 0.4416, 0.4639, 0.4665], ["O", 0.2817, 0.6652, 0.5626], ["O", 0.2367, 0.0712, 0.9606], ["O", 0.8318, 0.1762, 0.7912], ["Hf", 0.0669, 0.7049, 0.7759], ["O", 0.6813, 0.9861, 0.5121], ["Ge", 0.2703, 0.0846, 0.9074], ["O", 0.1312, 0.4553, 0.6496], ["Hf", 0.0204, 0.2489, 0.8895], ["Hf", 0.8292, 0.4962, 0.8288], ["O", 0.5269, 0.7236, 0.9523], ["O", 0.9655, 0.7635, 0.9513], ["O", 0.3127, 0.4957, 0.9559], ["Hf", 0.9328, 0.1256, 0.6741], ["O", 0.0071, 0.2348, 0.9503], ["O", 0.1738, 0.8551, 0.7791], ["Hf", 0.3625, 0.3218, 0.7475], ["O", 0.1954, 0.4247, 0.7451], ["O", 0.8704, 0.3457, 0.8645], ["O", 0.2253, 0.6703, 0.4657], ["O", 0.13, 0.0995, 0.8785], ["Hf", 0.714, 0.6216, 0.6498], ["O", 0.4863, 0.0593, 0.4642], ["Hf", 0.8597, 0.0632, 0.5219], ["O", 0.691, 0.3585, 0.8168], ["Hf", 0.4245, 0.823, 0.6778], ["O", 0.2287, 0.6208, 0.802], ["O", 0.0951, 0.6383, 0.7204], ["O", 0.4795, 0.2163, 0.7121], ["O", 0.5665, 0.059, 0.7748], ["O", 0.6117, 0.9466, 0.5926], ["O", 0.2145, 0.1993, 0.748], ["Ge", 0.67, 0.085, 0.6098], ["O", 0.5398, 0.7085, 0.5545], ["Ge", 0.596, 0.1158, 0.4973], ["O", 0.534, 0.9333, 0.8514], ["O", 0.9395, 0.9907, 0.472], ["Ge", 0.3696, 0.6499, 0.7741], ["O", 0.8691, 0.1214, 0.875], ["O", 0.2926, 0.9311, 0.8877], ["O", 0.4692, 0.4381, 0.5609], ["Hf", 0.7227, 0.9865, 0.892], ["O", 0.87, 0.3618, 0.4462], ["O", 0.4546, 0.7629, 0.7959], ["Hf", 0.8148, 0.4015, 0.7154], ["O", 0.0821, 0.7659, 0.6178], ["O", 0.6153, 0.6149, 0.4415], ["O", 0.5505, 0.4549, 0.8938], ["Ge", 0.2374, 0.7479, 0.6084], ["Hf", 0.2272, 0.5419, 0.6912], ["O", 0.5101, 0.7053, 0.874], ["O", 0.0337, 0.0461, 0.7934], ["O", 0.8011, 0.9967, 0.7346], ["Hf", 0.4708, 0.0984, 0.8253], ["Hf", 0.6216, 0.7864, 0.8223], ["O", 0.5237, 0.2281, 0.5276], ["O", 0.5474, 0.6944, 0.6447], ["O", 0.4494, 0.2801, 0.8031], ["O", 0.5698, 0.9735, 0.9281], ["O", 0.131, 0.6284, 0.9888], ["Hf", 0.5568, 0.3534, 0.6724], ["O", 0.8694, 0.389, 0.9876], ["O", 0.4378, 0.4996, 0.7743], ["O", 0.2988, 0.2405, 0.471], ["O", 0.3362, 0.8646, 0.6235], ["O", 0.8681, 0.9087, 0.5601], ["Hf", 0.6483, 0.6179, 0.9083], ["Hf", 0.9647, 0.7055, 0.892], ["O", 0.9894, 0.5973, 0.8235], ["O", 0.3209, 0.9436, 0.7081], ["O", 0.9027, 0.4384, 0.7689], ["O", 0.7136, 0.4087, 0.5152], ["Hf", 0.3719, 0.3751, 0.9147], ["Hf", 0.6791, 0.8226, 0.55], ["O", 0.3018, 0.0415, 0.806], ["O", 0.7736, 0.9353, 0.8238], ["O", 0.3682, 0.8631, 0.4414]]}, "structure_after_r2scan": {"lattice_angstrom": [[10.88, 0.0, 0.0], [0.0, 10.88, 0.0], [0.0, 0.0, 31.715]], "sites_fractional": [["Si", 0.013, 0.022, 0.4277], ["Si", 0.2292, 0.2154, 0.4268], ["Si", 0.9743, 0.4732, 0.43], ["Si", 0.2683, 0.7591, 0.4275], ["Si", 0.4587, 0.9736, 0.4229], ["Si", 0.7702, 0.263, 0.427], ["Si", 0.5166, 0.5231, 0.425], ["Si", 0.7205, 0.7298, 0.4406], ["Si", 0.1257, 0.373, 0.3889], ["Si", 0.363, 0.1169, 0.3803], ["Si", 0.118, 0.8686, 0.3889], ["Si", 0.3762, 0.627, 0.3828], ["Si", 0.622, 0.371, 0.3874], ["Si", 0.877, 0.1268, 0.3834], ["Si", 0.627, 0.8734, 0.3915], ["Si", 0.8676, 0.6275, 0.3928], ["Si", 0.0027, 0.2535, 0.3423], ["Si", 0.2382, 0.9899, 0.3412], ["Si", 0.9943, 0.7451, 0.3454], ["Si", 0.248, 0.4982, 0.3435], ["Si", 0.4979, 0.2469, 0.3431], ["Si", 0.7469, 0.9976, 0.3444], ["Si", 0.5049, 0.7538, 0.343], ["Si", 0.7499, 0.4999, 0.3449], ["Si", 0.125, 0.125, 0.3002], ["Si", 0.375, 0.375, 0.3002], ["Si", 0.125, 0.625, 0.3002], ["Si", 0.375, 0.875, 0.3002], ["Si", 0.625, 0.125, 0.3002], ["Si", 0.875, 0.375, 0.3002], ["Si", 0.625, 0.625, 0.3002], ["Si", 0.875, 0.875, 0.3002], ["Si", 0.0, 0.0, 0.2573], ["Si", 0.25, 0.25, 0.2573], ["Si", 0.0, 0.5, 0.2573], ["Si", 0.25, 0.75, 0.2573], ["Si", 0.5, 0.0, 0.2573], ["Si", 0.75, 0.25, 0.2573], ["Si", 0.5, 0.5, 0.2573], ["Si", 0.75, 0.75, 0.2573], ["Si", 0.125, 0.375, 0.2144], ["Si", 0.375, 0.125, 0.2144], ["Si", 0.125, 0.875, 0.2144], ["Si", 0.375, 0.625, 0.2144], ["Si", 0.625, 0.375, 0.2144], ["Si", 0.875, 0.125, 0.2144], ["Si", 0.625, 0.875, 0.2144], ["Si", 0.875, 0.625, 0.2144], ["Si", 0.0, 0.25, 0.1715], ["Si", 0.25, 0.0, 0.1715], ["Si", 0.0, 0.75, 0.1715], ["Si", 0.25, 0.5, 0.1715], ["Si", 0.5, 0.25, 0.1715], ["Si", 0.75, 0.0, 0.1715], ["Si", 0.5, 0.75, 0.1715], ["Si", 0.75, 0.5, 0.1715], ["Si", 0.125, 0.125, 0.1286], ["Si", 0.375, 0.375, 0.1286], ["Si", 0.125, 0.625, 0.1286], ["Si", 0.375, 0.875, 0.1286], ["Si", 0.625, 0.125, 0.1286], ["Si", 0.875, 0.375, 0.1286], ["Si", 0.625, 0.625, 0.1286], ["Si", 0.875, 0.875, 0.1286], ["Si", 0.001, 0.0013, 0.084], ["Si", 0.2504, 0.2485, 0.0841], ["Si", 0.0043, 0.4974, 0.0854], ["Si", 0.248, 0.7536, 0.0855], ["Si", 0.5061, 0.9951, 0.0866], ["Si", 0.7502, 0.2497, 0.0861], ["Si", 0.4998, 0.5016, 0.086], ["Si", 0.75, 0.752, 0.0843], ["Si", 0.1284, 0.3742, 0.039], ["Si", 0.385, 0.1214, 0.0449], ["Si", 0.1249, 0.8769, 0.0394], ["Si", 0.3767, 0.6296, 0.0438], ["Si", 0.6244, 0.3771, 0.044], ["Si", 0.8768, 0.1288, 0.0415], ["Si", 0.6306, 0.8805, 0.039], ["Si", 0.8806, 0.6274, 0.0439], ["Si", 0.9698, 0.2795, 0.9982], ["Si", 0.2809, 0.9821, 0.002], ["Si", 0.023, 0.7248, 0.9983], ["Si", 0.2388, 0.5254, 0.0005], ["Si", 0.5242, 0.2301, 0.0023], ["Si", 0.7363, 0.0304, 0.9965], ["Si", 0.4803, 0.7717, 0.0006], ["Si", 0.7675, 0.4878, 0.0042], ["O", 0.7873, 0.7072, 0.5928], ["O", 0.1221, 0.118, 0.4404], ["O", 0.3489, 0.455, 0.8561], ["O", 0.3718, 0.8716, 0.9802], ["O", 0.9453, 0.2338, 0.5218], ["O", 0.2394, 0.4467, 0.5273], ["Ge", 0.7812, 0.8146, 0.7349], ["O", 0.9566, 0.2668, 0.714], ["O", 0.6613, 0.593, 0.825], ["O", 0.0367, 0.8189, 0.8537], ["O", 0.7907, 0.7501, 0.6852], ["Hf", 0.4516, 0.8476, 0.9083], ["O", 0.7367, 0.1678, 0.5657], ["O", 0.7829, 0.069, 0.6526], ["O", 0.6057, 0.4753, 0.6213], ["O", 0.0113, 0.5116, 0.4792], ["O", 0.0052, 0.2253, 0.6269], ["O", 0.6287, 0.1498, 0.8622], ["O", 0.7423, 0.7666, 0.4901], ["Hf", 0.1487, 0.5991, 0.5178], ["O", 0.663, 0.4973, 0.7007], ["Hf", 0.8951, 0.4049, 0.5218], ["O", 0.7047, 0.5566, 0.9647], ["O", 0.6455, 0.7826, 0.7597], ["O", 0.8231, 0.3892, 0.5849], ["O", 0.8733, 0.4893, 0.6612], ["O", 0.1755, 0.3469, 0.8992], ["O", 0.3686, 0.1772, 0.8859], ["O", 0.1236, 0.5949, 0.8981], ["O", 0.4535, 0.2766, 0.9606], ["Ge", 0.8579, 0.0203, 0.7937], ["O", 0.0697, 0.0226, 0.6993], ["Hf", 0.6458, 0.349, 0.5683], ["O", 0.7099, 0.2628, 0.7025], ["Hf", 0.988, 0.4059, 0.617], ["Ge", 0.7632, 0.2265, 0.8439], ["O", 0.3135, 0.634, 0.6401], ["Hf", 0.9531, 0.7877, 0.5823], ["O", 0.3592, 0.6832, 0.7197], ["O", 0.8993, 0.7653, 0.7674], ["Hf", 0.3836, 0.3636, 0.5083], ["Hf", 0.6262, 0.0898, 0.7218], ["O", 0.0853, 0.3315, 0.8247], ["O", 0.0207, 0.4955, 0.5625], ["Hf", 0.0707, 0.3121, 0.7638], ["O", 0.5867, 0.2238, 0.6255], ["Hf", 0.2026, 0.0078, 0.7424], ["O", 0.0304, 0.7347, 0.5338], ["Hf", 0.5242, 0.4492, 0.8306], ["O", 0.3919, 0.4222, 0.6917], ["Hf", 0.1473, 0.9496, 0.8356], ["O", 0.7918, 0.9902, 0.951], ["Hf", 0.4592, 0.603, 0.5924], ["O", 0.5711, 0.9516, 0.6886], ["O", 0.6382, 0.1421, 0.9882], ["O", 0.7287, 0.182, 0.4707], ["Hf", 0.1694, 0.487, 0.8517], ["O", 0.7056, 0.7966, 0.8884], ["O", 0.8256, 0.5852, 0.8867], ["O", 0.449, 0.4694, 0.4662], ["O", 0.2822, 0.6794, 0.5632], ["O", 0.2338, 0.0669, 0.9615], ["O", 0.8103, 0.1755, 0.792], ["Hf", 0.0647, 0.6966, 0.7771], ["O", 0.676, 0.9918, 0.5126], ["Ge", 0.2632, 0.0768, 0.9084], ["O", 0.1306, 0.4588, 0.6508], ["Hf", 0.0167, 0.2447, 0.8907], ["Hf", 0.8279, 0.4991, 0.8292], ["O", 0.524, 0.7218, 0.9536], ["O", 0.9696, 0.7594, 0.9516], ["O", 0.3106, 0.4869, 0.9574], ["Hf", 0.9481, 0.127, 0.6728], ["O", 0.0031, 0.229, 0.951], ["O", 0.1593, 0.8547, 0.7779], ["Hf", 0.3658, 0.3228, 0.7484], ["O", 0.1993, 0.4262, 0.7451], ["O", 0.8713, 0.3475, 0.8646], ["O", 0.2188, 0.6833, 0.4681], ["O", 0.1216, 0.0924, 0.8801], ["Hf", 0.7188, 0.621, 0.6487], ["O", 0.4817, 0.0643, 0.4635], ["Hf", 0.8564, 0.0771, 0.5183], ["O", 0.688, 0.3623, 0.8202], ["Hf", 0.441, 0.8267, 0.6798], ["O", 0.2282, 0.6168, 0.8024], ["O", 0.1023, 0.6394, 0.721], ["O", 0.4855, 0.2199, 0.7142], ["O", 0.5611, 0.0596, 0.7767], ["O", 0.6225, 0.9479, 0.5945], ["O", 0.2183, 0.1993, 0.7491], ["Ge", 0.6781, 0.0891, 0.6105], ["O", 0.545, 0.7135, 0.5555], ["Ge", 0.5922, 0.1198, 0.496], ["O", 0.5232, 0.9332, 0.8522], ["O", 0.9397, 0.9933, 0.4714], ["Ge", 0.3674, 0.6504, 0.7742], ["O", 0.8605, 0.1211, 0.875], ["O", 0.2842, 0.9238, 0.8886], ["O", 0.4735, 0.4445, 0.5607], ["Hf", 0.7107, 0.9861, 0.8945], ["O", 0.8701, 0.3662, 0.4464], ["O", 0.4392, 0.7669, 0.7991], ["Hf", 0.82, 0.4056, 0.7145], ["O", 0.0949, 0.7942, 0.6215], ["O", 0.6168, 0.6217, 0.442], ["O", 0.5481, 0.4554, 0.8952], ["Ge", 0.2459, 0.7587, 0.6101], ["Hf", 0.232, 0.5435, 0.6909], ["O", 0.4997, 0.6984, 0.8742], ["O", 0.0193, 0.0419, 0.7974], ["O", 0.8044, 0.9844, 0.739], ["Hf", 0.4643, 0.0986, 0.8272], ["Hf", 0.6096, 0.7864, 0.8234], ["O", 0.5246, 0.2317, 0.5275], ["O", 0.5513, 0.6949, 0.6449], ["O", 0.4493, 0.2809, 0.8042], ["O", 0.5547, 0.9773, 0.9284], ["O", 0.1319, 0.6249, 0.9887], ["Hf", 0.5603, 0.3557, 0.673], ["O", 0.8683, 0.3867, 0.9873], ["O", 0.4385, 0.5015, 0.7749], ["O", 0.298, 0.2516, 0.4697], ["O", 0.3516, 0.8679, 0.6266], ["O", 0.8727, 0.9367, 0.5612], ["Hf", 0.6433, 0.6201, 0.9107], ["Hf", 0.978, 0.6927, 0.8939], ["O", 0.9995, 0.5821, 0.8272], ["O", 0.3322, 0.9424, 0.7111], ["O", 0.9035, 0.4414, 0.769], ["O", 0.7146, 0.4137, 0.5157], ["Hf", 0.3707, 0.3701, 0.916], ["Hf", 0.6809, 0.8276, 0.5486], ["O", 0.2946, 0.0364, 0.8065], ["O", 0.7672, 0.9288, 0.8263], ["O", 0.3676, 0.8665, 0.4418]]}, "definitions": "The barrier for holes is the channel's valence edge less the insulator's, and that for electrons is the insulator's conduction edge less the channel's. By our own rule, the glass's valence edge passes over one filled level for every 20 anions, which in oxides usually puts it 0.2 to 0.7 eV under the highest, and with nitrogen can put it further. Its conduction edge passes over up to as many empty levels that are spread over fewer than ten atoms.", "run_times": ["r²SCAN and HSE06 on the channel's crystal in our DFT code (8 atoms): 26 s on 16 vCPUs (Intel Xeon).", "melt, quench and vibrations of the glass with PET-MAD, 6 runs (105 atoms): 1,122 to 1,193 s each on 4 vCPUs (Intel Xeon).", "r²SCAN relaxation of the glass in our DFT code, 6 runs (105 atoms): 299 to 1,637 s each on 16 vCPUs (Intel Xeon).", "levels of the glass in our DFT code, once with HSE06 and twice with dielectric-dependent PBE0, 6 runs (105 atoms): 559 to 3,301 s each on 16 vCPUs (Intel Xeon).", "melt and quench of the insulator on the channel with PET-MAD, 10 runs (224 atoms): 444 to 1,572 s each on 16 vCPUs (AMD EPYC, Intel Xeon).", "r²SCAN relaxation of the stack in our DFT code, 10 runs (224 atoms): 157 to 998 s each on 16 vCPUs (AMD EPYC, Intel Xeon)."]}